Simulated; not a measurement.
{"formula": "KAm2Br6", "space_group": "P-31m", "property": "band gap", "method": {"name": "HSE06, without phonons or spin–orbit coupling", "program": "Our DFT code, with its own PAW data", "known_error": "We have no test on such magnets, and in our tests on four magnetic dioxides of actinides HSE06 missed the measured gap by 0.3 eV on average."}, "notes": ["With americium this gap may depend on the code: in our one test, of its diiodide, VASP's was 0.4 eV narrower than our DFT code's.", "HSE06 with spin–orbit coupling isn't set up here for magnets.", "Spin–orbit coupling, which is left out, splits a partly filled f shell, and may change this gap markedly.", "The remaining notes are on the crystal's structure and ground state.", "Nearly all the compounds of Am from which the hull is built are copies of like elements' compounds, so a missing competing phase is likelier than usual.", "A partly filled 5f shell has several states in r²SCAN, and a calculation can end in one that is up to 0.1 eV per atom above the lowest, with another gap and another ranking of the magnetic orders. In our tests, r²SCAN's volumes for metals with moments on americium ran from 4 to 15% too large. In our tests against measurement, r²SCAN bound trivalent americium too weakly, by about 0.8 eV for each Am atom, and tetravalent by 0.4. So it can make americium divalent where it really isn't.", "The ground state's moments on americium are the spins alone, without the orbital moments that spin–orbit coupling brings. In trivalent americium, the usual kind, the orbital moment cancels the spin, so americium may really have no moment.", "DFT can miss strong correlation in the 5f bands of americium, so the real states at the Fermi level may be quite different.", "Without a U, r²SCAN+rVV10 can turn an insulating oxide or halide with moments into a metal.", "r²SCAN+rVV10 can give a metal moments that are too large, or that the real one lacks, and can choose the wrong order."], "caution": "The crystal's structure or ground state is in some doubt; see the notes after the results.", "structure": {"cell": {"a": 7.556, "c": 6.79}, "sites": [["K", "1a", 0, 0, 0], ["Am", "2d", "1/3", "2/3", 0.5], ["Br", "6k", 0.3653, 0, 0.253]], "relaxed_in": "r²SCAN+rVV10", "starting_structure": "a guess, made by putting other elements into another crystal's structure, with its cell estimated from like compounds, by learned potentials and a fit to DFT's volumes"}, "values": {"band_gap_eV": 0.18, "gap_type": null, "least_direct_gap_eV": null, "band_gap_with_spin_orbit_eV": null}, "ground_state": {"method": "r²SCAN+rVV10", "program": "our DFT code", "energy_above_hull_meV_per_atom": 32, "band_gap_eV": 0.0, "band_gap_with_spin_orbit_eV": 0.0, "magnetic_order": "ferromagnetic", "kind_of_order_is_decided_in_this_method": false}, "notes_on_the_results": {"notes": ["By itself the majority spin has a gap of 0.18 eV, and the minority spin one of 5.98.", "The band edges were sought over the whole zone, but the least direct gap wasn't.", "HSE06's state is the lowest that our DFT code found in a search among other orbitals, spin states and valences, in the ground state's cell and magnetic order.", "It lies 0.8 meV per atom below the state that HSE06 reaches without a search, which over the whole zone has no gap, or one under 0.05 eV.", "So the result hangs on a very small difference in energy.", "Its electrons have less symmetry than the structure, which wasn't relaxed in that state.", "A distortion would probably widen the gap.", "The search can miss a lower state, and doesn't try orders of the charges or orbitals that need a larger cell.", "The gap is from a k-mesh of 48 points, and is 4% narrower on one of 132.", "The remaining notes are on the crystal's structure and ground state.", "The magnetic order is undecided, since the lowest states are too close to rank with confidence.", "A distortion to a lower symmetry strains the crystal by up to 0.9% and shifts atoms by up to 0.04 Å, which is averaged out in the structure that is given."]}, "run_times": {"this_property": ["Our DFT code, HSE06 single point (9 atoms, 48 k-points, spin-polarised): 2.5 min on 16 vCPUs (Intel Xeon).", "Our DFT code, HSE06 search for a lower state of the electrons (9 atoms, 48 k-points, spin-polarised): 26 min on 16 vCPUs (Intel Xeon).", "Our DFT code, HSE06 single point with a search for the band edges (9 atoms, 48 k-points, spin-polarised): 64 s on 16 vCPUs (Intel Xeon).", "Our DFT code, HSE06 single point with a search for the band edges, on a denser k-mesh (9 atoms, 132 k-points, spin-polarised): 4.0 min on 16 vCPUs (Intel Xeon).", "Our DFT code, HSE06 single point, repeated for the band edges of the state without a search (9 atoms, 48 k-points, spin-polarised): 2.7 min on 16 vCPUs (Intel Xeon).", "Our DFT code, HSE06 single point for the band edges of the state without a search (9 atoms, 48 k-points, spin-polarised): 1.7 min on 16 vCPUs (Intel Xeon).", "Together these used 10 vCPU-hours."]}}